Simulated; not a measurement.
{"material": "amorphous Si₈₀P₂₀ oxide", "family": "silicate glasses and oxynitrides", "design": {"base": "Si", "second": "P", "second_percent": 20, "third": null, "third_percent": 0, "fourth": null, "fourth_percent": 0, "nitrogen": 0}, "nominal_atomic_percent": {"O": 67.74, "P": 6.45, "Si": 25.81}, "method": "The learned potential PET-MAD-S 1.6 cooled 6 melts of about 98 atoms (starting temperature 4300 to 4500 K) at 96 to 99 K/ps, with its pressure corrected to DFT's, to 45% of their starting temperature, and then to 300 K in a few ps. r²SCAN+rVV10 then relaxed each glass's atoms and volume at 0 K. Springs kept the hot anions from pairing. So fast a quench leaves more disorder than a real glass has, and the composition may really crystallise or unmix. VASP then calculated the cells in r²SCAN+rVV10 at one k-point, without spin. A cell counts as relaxed if no force is over 0.15 eV/Å. A learned potential proposes how the ions follow a strain or a field, and directions in which it slides are pinned. That can leave one cell's modulus a fifth too high. The moduli are Voigt's averages, an upper bound. Neighbours are counted within 1.32 times the cation's usual distance to its three nearest anions, and their means are over the cations. The mean bond length averages each kind of bond's median. The formation energy is from the elements' crystals and molecules, whose runs had their own cutoff and k-meshes, with no correction. The electrons' responses are plain r²SCAN's. The spectrum is of independent electrons on a finer mesh, with the empty bands raised by HSE06's shift. Tauc's line is fitted where α is 30,000 to 200,000 per cm, and no gap is given where it ends well below the cells' lowest transitions. The index is at 633 nm, from ε∞ in a finite field, with that spectrum's dispersion.", "check_against_measurements": {"summary": "Against measurements on dense films and bulk glasses of oxides and oxynitrides, this method's mean error, and its root-mean-square error in a change, were: density 1% low and 5% (45 cases); Young's modulus 18% low and 21% (29 cases); index 1% high and 3% (34 cases); dielectric constant κ 3% low and 37% (76 cases); Tauc gap 13% low and 23% (31 cases, and 1 with no value). Over amorphous materials of all sorts, they were 1% high and 2% for 50 bond lengths, and 1% high and 13% for 53 coordination numbers. No formation energy or thermal conductivity was compared.", "properties": {"density": {"bar": "met", "least_change_taken_as_resolved": "12%"}, "Young's modulus": {"bar": "missed, with an error in a change of 21% (23% among films), against a bar of 11% and 64% for predicting no change", "least_change_taken_as_resolved": "26%"}, "refractive index": {"bar": "missed, with an error in a change of 4.1% among films, against a bar of 3.5% and 19% for predicting no change", "least_change_taken_as_resolved": "7%"}, "dielectric constant κ": {"bar": "missed, with an error in a change of 37% (45% among films), against a bar of 15% and 90% for predicting no change", "least_change_taken_as_resolved": "57%"}, "Tauc gap": {"bar": "missed, with an error in a change of 23%, against a bar of 9% and 39% for predicting no change", "least_change_taken_as_resolved": "26%"}, "mean bond length": {"bar": "missed, with an error in a change of 2.7% among films, against a bar of 2% and 22% for predicting no change", "least_change_taken_as_resolved": "4%"}, "mean coordination number": {"bar": "missed, with an error in a change of 13% (15% among films), against a bar of 10% and 69% for predicting no change", "least_change_taken_as_resolved": "17%"}}}, "density_g_per_cm3": {"mean": 2.299, "standard_error": 0.025, "cells": 6}, "youngs_modulus_gpa": {"mean": 60.154, "standard_error": 2.572, "cells": 6}, "refractive_index": {"mean": 1.473, "standard_error": 0.006, "cells": 4}, "static_dielectric_constant": {"mean": 3.956, "standard_error": 0.024, "cells": 4}, "tauc_gap_ev": {"mean": 7.838, "standard_error": 0.031, "cells": 4}, "mean_coordination": {"mean": 4.026, "standard_error": 0.01, "cells": 6}, "mean_bond_length_angstrom": {"mean": 1.606, "standard_error": 0.002, "cells": 6}, "formation_energy_ev_per_atom": {"mean": -2.803, "standard_error": 0.01, "cells": 6}, "reuss_lower_bound_on_youngs_modulus_gpa": 51.342, "neighbours": {"O": {"P": {"number": 0.381, "median_distance_angstrom": 1.559}, "Si": {"number": 1.536, "median_distance_angstrom": 1.618}}, "P": {"O": {"number": 4.0, "median_distance_angstrom": 1.559}}, "Si": {"O": {"number": 4.033, "median_distance_angstrom": 1.618}}}, "spectrum": {"note": "Near and below the gap it includes the defect states that so fast a quench leaves.", "photon_energy_ev": [6.8, 7.3, 7.8, 8.3, 8.8, 9.3, 9.8, 10.3, 10.8], "epsilon_2": [0.007, 0.018, 0.045, 0.084, 0.198, 0.388, 0.732, 1.074, 1.499]}, "notes_on_the_results": {"remarks": ["HSE06's highest filled and lowest empty levels at Γ, which may be a defect's, lie 6.41, 6.09, 6.09, 5.75 eV apart in the cells. It puts the six levels on each side of the gap 1.14 eV further apart, on average, than r²SCAN does.", "Tauc's line is fitted to the cells' mean r²SCAN spectrum of independent electrons, raised by that much, where α is 30,000 to 200,000 cm⁻¹. α first reaches 10,000 cm⁻¹ at 7.80 eV and 100,000 cm⁻¹ at 9.30 eV.", "The cells' own indices are 1.466, 1.460, 1.479, 1.486, and those cells' mean density is 2.273 g/cm³."]}, "run_times": ["melt and quench on the learned potential PET-MAD-S 1.6, 4 runs (96 to 103 atoms): 3,487 to 7,822 s each on 4 vCPUs (AMD EPYC, Intel Xeon).", "r²SCAN+rVV10 relaxation in VASP, 6 runs (96 to 103 atoms): 366 to 611 s each on 16 vCPUs (AMD EPYC, Intel Xeon).", "r²SCAN response to a field in VASP, 4 runs (96 to 99 atoms): 1,470 to 1,872 s each on 16 vCPUs (AMD EPYC).", "r²SCAN response to a field in VASP (again, by damped steps, as the Born charges had missed their sum rule), 2 runs (96 to 99 atoms): 2,274 to 2,673 s each on 16 vCPUs (AMD EPYC).", "r²SCAN+rVV10 force constants in VASP, 4 runs (96 to 99 atoms): 556 to 761 s each on 16 vCPUs (AMD EPYC, Intel Xeon).", "r²SCAN+rVV10 elastic constants in VASP, 6 runs (96 to 103 atoms): 757 to 1,078 s each on 16 vCPUs (AMD EPYC, Intel Xeon).", "HSE06 levels in VASP, 4 runs (96 to 99 atoms): 127 to 220 s each on 16 vCPUs (AMD EPYC, Intel Xeon).", "r²SCAN optical spectrum in VASP, 4 runs (96 to 99 atoms): 426 to 632 s each on 16 vCPUs (AMD EPYC, Intel Xeon).", "melt and quench on the learned potential PET-MAD-S 1.6 (with VASP's single points, to correct its pressure), 2 runs (96 atoms): 4,314 to 6,016 s each on 4 vCPUs (AMD EPYC)."]}